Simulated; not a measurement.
{"formula": "ScRu2Si", "space_group": "P4/mmm", "property": "orbital make-up of the electronic states", "method": {"name": "r²SCAN, with Löwdin's projections of the states", "program": "our DFT code", "known_error": "In our tests on 61 crystals, our DFT code and VASP agreed within 0.05 eV on a centre and 1 point on a share nine times in ten, but another choice of orbitals often changes a share by 10 to 60% of itself, and typically moves a centre by 0.1 eV, or by 0.3 for an early metal's d and 0.7 for a metal's p."}, "notes": ["Our DFT code projects the states on free atoms' orbitals, made orthogonal by Löwdin's method, and our own script averages over energy, so counts and shares are approximate.", "A shell's centre is the mean energy of the middle 80% of its filled states, over all its element's atoms, and its marks are the means around their 10% and 90% points. Its count includes its share of the bonds, so a formally empty shell has one too.", "Energies are from the Fermi level, and states are counted down to −12 eV, or −17 for Sc 3d and Si 3p. A shell may have gaps between its marks, so its centre is a mean and needn't be a level. Weight in a distant band can pull a mark far out, and the centre too.", "Densities of states are of both spins, and are converged to about 5%, except beside narrow peaks and in dips. Those at the Fermi level are averaged over about 0.1 eV, so beside a steep edge they take in its tail.", "The rest of the states lies in shells that aren't named, such as most elements' outer s, or in no orbital, as between the atoms. Most metals' empty p shells aren't projected on, so their neighbours' counts and shares take in part of that weight.", "The d shell of Sc is wide enough to take in part of the neighbours' states, so its weight in the filled states and at the Fermi level can be too high."], "values": {"filled_shells": {"Sc 3d": {"electrons_per_atom": 1.9, "centre_eV": -2.57, "lower_mark_eV": -5.2, "upper_mark_eV": -0.8}, "Ru 4d": {"electrons_per_atom": 7.5, "centre_eV": -2.22, "lower_mark_eV": -4.4, "upper_mark_eV": -0.6}, "Si 3p": {"electrons_per_atom": 2.7, "centre_eV": -3.89, "lower_mark_eV": -5.8, "upper_mark_eV": -1.4}}, "states_at_the_fermi_level_per_eV_per_atom": 0.44, "mean_states_per_eV_per_atom_in_ranges_from_the_fermi_level": {"−1.5 to 0 eV": 1.05, "−0.3 to 0 eV": 0.61, "0 to 0.3 eV": 0.36, "0 to 1.5 eV": 0.2}, "shares_at_the_fermi_level_percent": {"Ru 4d": 65, "Sc 3d": 12, "Si 3p": 9, "the rest": 13}, "states_at_the_fermi_level_per_eV_per_atom_of_its_element": {"Sc 3d": 0.22, "Ru 4d": 0.57, "Si 3p": 0.16}}, "structure": {"cell": {"a": 4.254, "c": 3.095}, "sites": [["Sc", "1a", 0, 0, 0], ["Ru", "2e", 0, 0.5, 0.5], ["Si", "1c", 0.5, 0.5, 0]], "relaxed_in": "r²SCAN", "starting_structure": "a calculated one from the Alexandria database"}, "ground_state": {"method": "r²SCAN", "program": "our DFT code", "energy_above_hull_meV_per_atom": 30, "magnetic_order": "none"}, "notes_on_the_results": {"notes": ["Within 1.5 eV of the Fermi level the density of states, per eV and atom and averaged over about 0.1 eV, is highest (2.04) at the lower end of that range. Within 1.5 eV of the Fermi level it is lowest (0.022) at +1.10 eV."]}, "run_times": {"this_property": ["Our DFT code, r²SCAN single point with density of states (4 atoms, 704 k-points, 5,376-point k-mesh for the density of states): 16 s on 4 vCPUs (Intel Xeon)."]}}